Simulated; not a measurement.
{"formula": "C7H6O3S", "space_group": "P2_1/c", "property": "spin–orbit splittings at the band edges", "method": {"name": "r²SCAN with spin–orbit coupling", "program": "dft", "known_error": "In our tests on 11 semiconductors with no atom heavier than tellurium, r²SCAN's split-off energies were typically 5% under the measured ones (in Carrier and Wei, arXiv:cond-mat/0403409), while its gaps are usually too narrow, and its spin splittings have had only one test against measurement (Sakano et al., arXiv:1205.3005)."}, "notes": ["The bands, and so the gap, were made self-consistent with spin–orbit coupling, with no atom moved.", "The crystal has an inversion, which with time reversal keeps every level twofold, so no band's spins are split.", "Coordinates of k are in the reciprocal axes of the conventional cell.", "The remaining notes are on the crystal's structure and ground state.", "In a crystal of molecules, the gap in r²SCAN+rVV10 was typically 35 to 45% narrower than by G₀W₀ in our tests."], "caution": "The crystal's structure or ground state is in some doubt; see the notes after the results.", "values": {"r²SCAN_gap_without_the_coupling_eV": 2.62, "r²SCAN_gap_with_the_coupling_eV": 2.62, "valence_top_at": "Γ", "conduction_bottom_at": "near k = (0.33, 0, −0.5)", "valence_spin_splitting_meV": 0, "valence_spin_splitting_coefficient_α_eV_Å": 0, "conduction_spin_splitting_meV": 0, "conduction_spin_splitting_coefficient_α_eV_Å": 0}, "structure": {"cell": {"a": 10.769, "b": 3.922, "c": 16.393, "beta": 106.84}, "sites": [["C", "4e", 0.0793, 0.1844, 0.1419], ["C", "4e", 0.1618, 0.1805, 0.6004], ["C", "4e", 0.2295, 0.5334, 0.9879], ["C", "4e", 0.2754, 0.0391, 0.6577], ["C", "4e", 0.2764, 0.0675, 0.7424], ["C", "4e", 0.3653, 0.4994, 0.0459], ["C", "4e", 0.3751, 0.5428, 0.3161], ["H", "4e", -0.0117, 0.4429, 0.6133], ["H", "4e", 0.196, 0.7963, 0.9867], ["H", "4e", 0.2266, 0.0494, 0.4241], ["H", "4e", 0.401, 0.2621, 0.5482], ["H", "4e", 0.4303, 0.6702, 0.0258], ["H", "4e", 0.4593, 0.6673, 0.3028], ["O", "4e", 0.1401, 0.1843, 0.5149], ["O", "4e", 0.3707, -0.0065, 0.8898], ["O", "4e", 0.3711, 0.6029, 0.1322], ["S", "4e", 0.1367, 0.2332, 0.25]], "relaxed_in": "r²SCAN+rVV10", "starting_structure": "a measured one from the Crystallography Open Database"}, "ground_state": {"method": "r²SCAN+rVV10", "program": "dft", "energy_above_hull_meV_per_atom": 315, "magnetic_order": "none"}, "notes_on_the_results": {"notes": ["Without the coupling, neither edge is a threefold level that lies clear of the other bands, so no split-off energy is given.", "The remaining notes are on the crystal's structure and ground state.", "Its cell's b ends 10% shorter than in the measured structure from which it began. The calculation leaves out thermal and zero-point expansion."]}, "run_times": {"this_property": ["r²SCAN single point, 2 runs (68 atoms): 10 s (18 k-points) and 10 s (60 k-points) on 16 vCPUs.", "r²SCAN single point with band energies, 3 runs (68 atoms, 18 k-points): from 14 s (bands at 56 k-points) to 20 s (bands at 25 k-points) on 16 vCPUs, summing to 49 s.", "r²SCAN+SOC single point with band energies (68 atoms, 18 k-points, with a search for the band edges over many further k-points): 19 s on 16 vCPUs (AMD EPYC).", "Together these used 23 vCPU-minutes."]}}